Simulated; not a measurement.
{"formula": "CrPd8Pt2", "space_group": "C2/m", "property": "orbital make-up of the electronic states", "method": {"name": "r²SCAN, with Löwdin's projections of the states", "program": "our DFT code", "known_error": "In our tests on 61 crystals, our DFT code and VASP agreed within 0.05 eV on a centre and 1 point on a share nine times in ten, but another choice of orbitals often changes a share by 10 to 60% of itself, and typically moves a centre by 0.1 eV, or by 0.3 for an early metal's d and 0.7 for a metal's p."}, "notes": ["Our DFT code projects the states on free atoms' orbitals, made orthogonal by Löwdin's method, and our own script averages over energy, so counts and shares are approximate.", "A shell's centre is the mean energy of the middle 80% of its filled states, over all its element's atoms, and its marks are the means around their 10% and 90% points. Its count includes its share of the bonds, so a formally empty shell has one too.", "Energies are from the Fermi level, and states are counted down to −12 eV, or −17 for Cr 3d. A shell may have gaps between its marks, so its centre is a mean and needn't be a level. Weight in a distant band can pull a mark far out, and the centre too.", "Densities of states are of both spins, and are converged to about 5%, except beside narrow peaks and in dips. Those at the Fermi level are averaged over about 0.1 eV, so beside a steep edge they take in its tail.", "The rest of the states lies in shells that aren't named, such as most elements' outer s, or in no orbital, as between the atoms. Most metals' empty p shells aren't projected on, so their neighbours' counts and shares take in part of that weight.", "These states are calculated without spin–orbit coupling, which would split Pt 5d.", "The remaining notes are on the crystal's structure and ground state.", "r²SCAN puts the magnetic metals Cr, Fe and Co too low in energy beside many of their compounds, so one that has been made can seem unstable, most of all where that element is among its competing phases.", "r²SCAN can give a metal moments that are too large, or that the real one lacks, and can choose the wrong order."], "structure": {"cell": {"a": 14.104, "b": 3.903, "c": 6.15, "beta": 104.74}, "sites": [["Cr", "2a", 0, 0, 0], ["Pd", "4i", 0.0898, 0, 0.4493], ["Pd", "4i", 0.1805, 0, 0.9077], ["Pd", "4i", 0.3653, 0, 0.822], ["Pd", "4i", 0.4554, 0, 0.2686], ["Pt", "4i", 0.2735, 0, 0.3656]], "relaxed_in": "r²SCAN", "starting_structure": "a calculated one from the Alexandria database"}, "values": {"filled_shells": {"Cr 3d": {"electrons_per_atom": 4.7, "centre_eV": -2.01, "lower_mark_eV": -4.4, "upper_mark_eV": -0.3}, "Pd 4d": {"electrons_per_atom": 9.3, "centre_eV": -2.75, "lower_mark_eV": -4.9, "upper_mark_eV": -0.6}, "Pt 5d": {"electrons_per_atom": 8.9, "centre_eV": -3.06, "lower_mark_eV": -5.3, "upper_mark_eV": -0.6}}, "states_at_the_fermi_level_per_eV_per_atom": 1.4, "mean_states_per_eV_per_atom_in_ranges_from_the_fermi_level": {"−1.5 to 0 eV": 1.57, "−0.3 to 0 eV": 1.57, "0 to 0.3 eV": 1.14, "0 to 1.5 eV": 0.5}, "shares_at_the_fermi_level_percent": {"Pd 4d": 63, "Pt 5d": 20, "Cr 3d": 12, "the rest": 5}, "states_at_the_fermi_level_per_eV_per_atom_of_its_element": {"Cr 3d": 1.81, "Pd 4d": 1.2, "Pt 5d": 1.55}}, "ground_state": {"method": "r²SCAN", "program": "our DFT code", "energy_above_hull_meV_per_atom": 37, "magnetic_order": "ferromagnetic"}, "notes_on_the_results": {"notes": ["Within 1.5 eV of the Fermi level the density of states, per eV and atom and averaged over about 0.1 eV, is highest (1.81) at the lower end of that range. Within 1.5 eV of the Fermi level it is lowest (0.25) at +0.80 eV."]}, "run_times": {"this_property": ["Our DFT code, r²SCAN single point with density of states (11 atoms, 600 k-points, 3,564-point k-mesh for the density of states, spin-polarised): 3.0 min on 16 vCPUs (AMD EPYC)."]}}